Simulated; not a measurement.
{"formula": "LaSi10", "space_group": "P6_3/mmc", "property": "surface energy and work function", "of": {"face": "(1 1 -2 0)", "terminations": ["2 Si, with Si at 0.09 Å beneath it as cut", "LaSi4, with 2 Si at 2.06 Å beneath it as cut"]}, "method": {"name": "r²SCAN on a slab", "program": "dft", "known_error": "In our r²SCAN tests, work functions were 0.2 eV too low on average and up to 0.7 (37 faces of 16 crystals), and five elements' mean surface energies within 21% of measurement; compounds' are untested."}, "notes": ["The surface stress is rough: in our test on one face of a metal, it went from 0.8 to 1.9 N/m with the mesh and the thickness.", "The cut breaks 15.2 La–Si (3.16 to 3.43 Å) and 12.7 Si–Si (2.37 to 2.78 Å) bonds per nm², for the two new faces together.", "The slab's two sides differ, so its energy and stress are their means, and any pair of numbers is in the order of the terminations.", "The slab is bare and stoichiometric. A learned potential (PET-OMat) chose its cut and starting positions, from which r²SCAN relaxed it, with its middle held. A reconstruction may have been missed, and no other thickness was tried."], "structure": {"cell": {"a": 9.606, "c": 4.737}, "sites": [["La", "2c", "1/3", "2/3", 0.25], ["Si", "2b", 0, 0, 0.25], ["Si", "6h", 0.1427, 0.2854, 0.25], ["Si", "6h", 0.5234, 0.0468, 0.25], ["Si", "6h", 0.8159, 0.6318, 0.25]], "relaxed_in": "r²SCAN", "starting_structure": "a calculated one from the Open Quantum Materials Database", "slab": {"atoms": 66, "thickness_A": 14.4, "surface_cell": {"a": 4.74, "b": 16.64, "gamma": 90.0}}}, "values": {"mean_surface_energy_J_per_m2": 0.8, "work_function_eV": [4.43, 3.68], "mean_tensile_surface_stress_averaged_over_directions_N_per_m": 1.2, "outer_atoms_move_out_from_slab_middle_A": [{"Si": {"least": -0.29, "greatest": -0.09}}, {"Si": {"least": -0.31, "greatest": 0.32}, "La": -0.2}]}, "ground_state": {"method": "r²SCAN", "program": "dft", "energy_above_hull_meV_per_atom": 281, "magnetic_order": "none"}, "run_times": {"this_property": ["The learned potential PET-OMat, first guess at the structure, which DFT may not use (22 atoms): 9 s on 4 vCPUs (AMD EPYC).", "The learned potential PET-OMat, screening and relaxations of candidate slabs, 3 runs (at most 112 atoms): from 94 s (1 face) to 5.0 min (10 faces) on 16 vCPUs, summing to 9.2 min.", "r²SCAN relaxation in a fixed cell, 4 runs (cell with vacuum): from 22 s (66 atoms, 16 k-points, 4 steps) to 1.7 min (88 atoms, 16 k-points, 7 steps) on 16 vCPUs (AMD EPYC), summing to 4.0 min.", "r²SCAN single point, 8 runs: from 10 s (22 atoms, 504 k-points) to 72 s (88 atoms, 36 k-points, cell with vacuum) on 16 vCPUs (AMD EPYC), summing to 5.0 min.", "Together these used 4.9 vCPU-hours.", "These runs were for 4 cuts of its faces together."]}}